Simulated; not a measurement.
{"formula": "TiRhPdCu", "space_group": "F-43m", "property": "relaxed structure and formation energy", "method": {"name": "r²SCAN", "program": "dft", "known_error": "On alloys and other crystals with few anions or none in our tests, it missed measured formation enthalpies by 0.05 eV per atom and volumes by 1.5% on average. Its competing phases and elements may have used any of our builds. Put on one zero, their energies agreed within 0.13 meV per atom in nine of ten, but about one magnetic run in fifty ended in another state."}, "notes": ["A learned potential took the relaxation's first steps, and DFT finished it. No distortion of lower symmetry was looked for, except any that an order of spins or orbitals brings, so the crystal may be unstable against one.", "The hull is built from a list of measured and predicted phases of these elements, in the same method. Most of those were relaxed by a learned potential and then loosely by DFT, which in a few left the potential's cell as it was.", "In our tests the cohesive energies of 22 transition metals missed by 0.4 eV per atom on average, and a compound carries its elements' errors in proportion.", "The states at the Fermi level are averaged over about 0.1 eV.", "The formation energy is relative to ω-Ti (lower in r²SCAN than its usual form), fcc Rh, fcc Pd (ferromagnetic in r²SCAN, unlike the real metal; the moments lower that metal by about 10 meV per Pd atom) and fcc Cu.", "Our list of phases has no other structure of this formula, so none was compared."], "values": {"formation_energy_eV_per_atom": -0.542, "energy_above_hull_meV_per_atom": 40, "cohesive_energy_eV_per_atom": 5.07, "band_gap_eV": 0.0, "states_at_fermi_level_per_eV_per_atom": 0.37, "unenhanced_sommerfeld_coefficient_mJ_per_K2_per_mol_of_atoms": 0.87, "density_g_per_cm3": 9.65, "volume_Å3_per_atom": 13.8, "magnetic_order": "none", "dimensions_of_bonding": 3, "is_polar": false, "nearest_neighbours_Å": {"Rh–Cu": 2.62, "Ti–Pd": 2.62, "Ti–Rh": 2.62}, "neighbours": {"Ti": "4 Rh at 2.62 Å, 4 Pd at 2.62 Å and 6 Cu at 3.02 Å", "Rh": "4 Ti at 2.62 Å, 4 Cu at 2.62 Å and 6 Pd at 3.02 Å", "Pd": "4 Ti at 2.62 Å, 4 Cu at 2.62 Å and 6 Rh at 3.02 Å", "Cu": "4 Rh at 2.62 Å, 4 Pd at 2.62 Å and 6 Ti at 3.02 Å"}, "lowest_mixture_of_other_formulas": [{"formula": "Ti2Rh3Cu", "space_group": "P-3m1", "share_of_atoms": 0.5, "formation_energy_eV_per_atom": -0.725, "structure_is_from": "Alexandria"}, {"formula": "TiPd3", "space_group": "P6_3/mmc", "share_of_atoms": 0.333, "formation_energy_eV_per_atom": -0.658, "structure_is_from": "the Materials Project"}, {"formula": "Cu", "share_of_atoms": 0.167}], "energy_above_that_mixture_meV_per_atom": 40}, "structure": {"cell": {"a": 6.044}, "sites": [["Ti", "4a", 0, 0, 0], ["Rh", "4c", 0.25, 0.25, 0.25], ["Pd", "4d", 0.75, 0.75, 0.75], ["Cu", "4b", 0.5, 0.5, 0.5]], "relaxed_in": "r²SCAN", "before_relaxation": {"source": "a calculated one from the Alexandria database", "space_group": "F-43m", "cell": {"a": 6.108}, "sites": [["Ti", "4a", 0, 0, 0], ["Rh", "4c", 0.25, 0.25, 0.25], ["Pd", "4d", 0.75, 0.75, 0.75], ["Cu", "4b", 0.5, 0.5, 0.5]]}}, "notes_on_the_results": {"notes": ["No lower state came from starting with parallel or opposed spins."]}, "run_times": {"relaxation_and_ground_state": ["The learned potential PET-MAD, first guess at the structure, which DFT may not use (4 atoms): 9 s on 4 vCPUs (Intel Xeon).", "r²SCAN single point, 7 runs: from 3 s (4 atoms, 6×6×6 k-mesh, spin-polarised) to 11 s (8 atoms, 256 k-points, spin-polarised, light settings) on 4 vCPUs (AMD EPYC), summing to 41 s.", "r²SCAN relaxation, 2 runs (4 atoms): 5 s (9×9×9 k-mesh, 5 steps) and 9 s (16×16×16 k-mesh, 2 steps) on 4 vCPUs (AMD EPYC).", "r²SCAN single point with band energies (4 atoms, 9×9×9 k-mesh, bands at 132 k-points): 7 s on 4 vCPUs (AMD EPYC).", "Together these used 4.7 vCPU-minutes."]}}